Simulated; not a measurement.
{"formula": "Rh9PdPt2", "space_group": "P4/mmm", "property": "relaxed structure and formation energy", "method": {"name": "r²SCAN", "program": "dft", "known_error": "On alloys and other crystals with few anions or none in our tests, it missed measured formation enthalpies by 0.05 eV per atom and volumes by 1.5% on average. Its competing phases and elements may have used any of our builds. Put on one zero, their energies agreed within 0.13 meV per atom in nine of ten, but about one magnetic run in fifty ended in another state."}, "notes": ["A learned potential took the relaxation's first steps, and DFT finished it. No distortion of lower symmetry was looked for, except any that an order of spins or orbitals brings, so the crystal may be unstable against one.", "The values with spin–orbit coupling rest on a further run, with no atom moved and the spins started along c. All the others leave it out.", "The hull is built from a list of measured and predicted phases of these elements, in the same method. Most of those were relaxed by a learned potential and then loosely by DFT, which in a few left the potential's cell as it was.", "In our tests the cohesive energies of 22 transition metals missed by 0.4 eV per atom on average, and a compound carries its elements' errors in proportion.", "The states at the Fermi level are averaged over about 0.1 eV.", "A label such as Rh1 counts that element's sites, in the structure's order.", "The formation energy is relative to fcc Rh, fcc Pd (ferromagnetic in r²SCAN, unlike the real metal; the moments lower that metal by about 10 meV per Pd atom) and fcc Pt.", "Our list of phases has no other structure of this formula, so none was compared.", "The magnetic orders were compared without spin–orbit coupling, which is strong on Rh, and can change which is lowest."], "caution": "Some of these results are doubtful; see the notes after them.", "values": {"formation_energy_eV_per_atom": 0.021, "energy_above_hull_meV_per_atom": 38, "cohesive_energy_eV_per_atom": 5.35, "band_gap_eV": 0.0, "states_at_fermi_level_per_eV_per_atom": 1.46, "unenhanced_sommerfeld_coefficient_mJ_per_K2_per_mol_of_atoms": 3.45, "density_g_per_cm3": 13.99, "volume_Å3_per_atom": 14.07, "magnetic_order": "ferromagnetic", "kind_of_order_is_decided_in_this_method": false, "net_moment_μB_per_formula_unit": 2.18, "formation_energy_with_spin_orbit_eV_per_atom": 0.016, "band_gap_with_spin_orbit_eV": 0.0, "dimensions_of_bonding": 3, "is_polar": false, "nearest_neighbours_Å": {"Rh–Rh": 2.7, "Rh–Pd": 2.71, "Rh–Pt": 2.71}, "neighbours": {"Rh1": "4 Pd at 2.71 Å and 8 Rh at 2.71 Å [cuboctahedron]", "Rh2": "4 Pt at 2.71 Å and 8 Rh at 2.71 Å [cuboctahedron]", "Rh3": "8 Rh (4 at 2.70 and 4 at 2.71 Å) and 4 Pt at 2.71 Å [cuboctahedron]", "Rh4": "8 Rh (2 at 2.70 and 6 at 2.71 Å), 2 Pt at 2.71 Å and 2 Pd at 2.71 Å [cuboctahedron]", "Pd": "12 Rh at 2.71 Å [cuboctahedron]", "Pt": "12 Rh at 2.71 Å [cuboctahedron]"}, "shortest_distances_of_other_pairs_Å": {"Pd–Pt": 3.83, "Pt–Pt": 3.83, "Pd–Pd": 3.83}, "lowest_mixture_of_other_formulas": [{"formula": "Rh5Pt", "space_group": "Cmmm", "share_of_atoms": 0.722, "formation_energy_eV_per_atom": -0.017, "structure_is_from": "Alexandria"}, {"formula": "Rh8Pt", "space_group": "I4/mmm", "share_of_atoms": 0.167, "formation_energy_eV_per_atom": -0.012, "structure_is_from": "Alexandria"}, {"formula": "Pd3Pt", "space_group": "Cmmm", "share_of_atoms": 0.111, "formation_energy_eV_per_atom": -0.026, "structure_is_by_analogy": true}], "energy_above_that_mixture_meV_per_atom": 38}, "structure": {"cell": {"a": 3.832, "c": 11.496}, "sites": [["Rh", "1a", 0, 0, 0], ["Rh", "2e", 0, 0.5, 0.5], ["Rh", "2g", 0, 0, 0.333], ["Rh", "4i", 0, 0.5, 0.167], ["Pd", "1c", 0.5, 0.5, 0], ["Pt", "2h", 0.5, 0.5, 0.3333]], "relaxed_in": "r²SCAN", "before_relaxation": {"source": "a calculated one from the Alexandria database", "space_group": "P4/mmm", "cell": {"a": 3.871, "c": 11.614}, "sites": [["Rh", "1a", 0, 0, 0], ["Rh", "2e", 0, 0.5, 0.5], ["Rh", "2g", 0, 0, 0.3332], ["Rh", "4i", 0, 0.5, 0.1671], ["Pd", "1c", 0.5, 0.5, 0], ["Pt", "2h", 0.5, 0.5, 0.3331]]}}, "notes_on_the_results": {"notes": ["The magnetic order is undecided, since the lowest states are too close to rank with confidence. DFT often gives a metal weak moments that the real one lacks, so this one's may not be real.", "Its states at the Fermi level have no value with spin–orbit coupling, since the ground state and the further runs with it and without it don't all have the same net moment, which may or may not be the coupling's doing."]}, "run_times": {"relaxation_and_ground_state": ["The learned potential PET-MAD, first guess at the structure, which DFT may not use (12 atoms): 11 s on 4 vCPUs (Intel Xeon).", "r²SCAN single point, 10 runs (12 atoms): from 15 s (243 k-points, light settings) to 55 s (256 k-points, spin-polarised, light settings) on 4 vCPUs (Intel Xeon), summing to 5.0 min.", "r²SCAN single point, 10 runs (spin-polarised): from 10 s (24 atoms, 98 k-points, light settings) to 72 s (24 atoms, 324 k-points) on 16 vCPUs, summing to 4.6 min.", "r²SCAN relaxation, 2 runs (spin-polarised): 29 s (12 atoms, 256 k-points, 5 steps) and 51 s (24 atoms, 324 k-points, 4 steps) on 16 vCPUs (AMD EPYC).", "r²SCAN single point, 3 runs (12 atoms, 243 k-points, spin-polarised, light settings): 3.2 to 6.2 min each on 4 vCPUs (Intel Xeon), summing to 14 min.", "r²SCAN single point, 3 runs (24 atoms, 100 k-points, spin-polarised, light settings): 48 to 70 s each on 16 vCPUs, summing to 2.8 min.", "r²SCAN single point with band energies (12 atoms, 648 k-points, bands at 126 k-points, spin-polarised): 49 s on 16 vCPUs (Intel Xeon).", "r²SCAN single point with density of states, 2 runs (12 atoms, 128 k-points, 1,024-point k-mesh for the density of states, spin-polarised): 24 to 27 s each on 16 vCPUs (Intel Xeon).", "r²SCAN+SOC single point with density of states, 2 runs (12 atoms, 128 k-points, 1,024-point k-mesh for the density of states): 2.4 to 2.6 min each on 16 vCPUs (Intel Xeon).", "r²SCAN+SOC single point with density of states (12 atoms, 128 k-points, 1,024-point k-mesh for the density of states): 35 min on 16 vCPUs (Intel Xeon).", "Together these used 15 vCPU-hours."]}}